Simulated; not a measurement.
{"pair": "Mg–V", "atomic_numbers": [12, 23], "series": ["Short-range repulsion between Mg and another atom", "Short-range repulsion between V and another atom"], "about": "The energy of two neutral atoms as they're pushed together, over that of the separate atoms in the same method. It sets how an ion scatters and slows in plasma etching, sputtering and implantation. Each value is that of the lowest electronic state found with the nuclei at rest. A real collision can be too fast to stay in that state, and can eject electrons, and in a solid the neighbours change the last few eV.", "method": "All-electron calculations in PySCF, spin-unrestricted, with scalar relativity (spin-free X2C), Gaussian nuclei, density fitting and no spin–orbit coupling. The basis is Dyall's uncontracted all-electron triple-zeta one, to which we added even-tempered diffuse functions, and d and f functions in its gaps. It has no counterpoise correction. Of the functionals, r²SCAN is the main one, and only ωB97M-V has a term for dispersion.", "search": "At each distance r²SCAN searched the spins and the numbers of filled σ, π, δ and φ orbitals, in the like double-zeta basis, with real orbitals and the symmetry C2v. It moved one electron at a time, tried the neighbouring distances' configurations and orbitals, and tried opposite spins on the two atoms. The other methods ranked up to twelve of its configurations within 2 eV of its lowest, in that basis. Its own lowest few and each of theirs were then run in the triple-zeta basis, where each method gives its lowest. They all start from r²SCAN's orbitals, so they can miss a state that it puts higher or lacks, as where Hartree–Fock would part the two spins further, or slide into another of the same symmetry. No solution's stability was tested, so one may be a saddle point, and too high. For each free atom, up to eight within 2 eV were run in every method. A d-block atom was also run from every high-spin filling of its s and d orbitals, and of their hybrids. Under about 100 eV, Hartree–Fock then made a like search of its own for the pair, and gives the lower of its two results. MP2 and CCSD(T) weren't run on that search's states.", "correlated_methods": "CCSD(T) is unrestricted MP2 in the triple-zeta basis, plus the difference between CCSD(T) and MP2 in the double-zeta one, without its highest empty orbitals. For the pair it's the lowest over the configurations that are lowest in r²SCAN, ωB97M-V or MP2. A run with an amplitude over 0.6 has broken down, and isn't counted, for the pair or for an atom. CCSD(T) also needs the same Hartree–Fock determinant in both bases. So under 100 eV it isn't given where a jump in the difference between their MP2 correlation energies suggests otherwise, as at about 0.2% of points. MP2 and CCSD(T) correlate all 35 electrons.", "formulas": "ZBL, Kr–C and Molière aren't calculations of this pair. They're the general screened Coulomb formulas that simulators of sputtering and implantation use, with the last two on Firsov's screening length, as in SDTrimSP's manual (Mutzke et al., report IPP 2019-02).", "numerical_checks": "A sample of 89 pairs was searched again, about twice as widely. Atoms with open d shells are the hardest to search, and there is one such atom in 39 of those pairs, and two in 14. Of the sample's 1845 distances, the second search was over 0.05 eV lower at 5 (at worst by 0.08 eV, for Mg–La at 2.2 Å, or 4% of its energy of 2.11 eV), and the first at 4 (at worst by 0.12 eV, for Br–Zr at 2 Å, or 7.1% of its energy of -1.67 eV). At 24 test geometries of 12 pairs, a much finer grid, exact integrals on the same density, and dropping fewer nearly dependent functions each moved r²SCAN's repulsion by at most 0.004 eV, and at most 0.7%.", "lab_check": "This sort of pair hasn't been checked against measurements, which we have only for pairs of noble gases. Pairs of noble gases missed our check against 26 curves of 14 pairs, which were fitted to the scattering of fast beams between 1954 and 1974, and mostly come from one review (Leonas, Sov. Phys. Usp. 15, 266 (1973)). At the middles of those curves, from 0.4 to 78 eV, r²SCAN's closest approach is off by a mean 5.4% (the mark was 5%, the signed mean is +3.7% and the worst 13%), CCSD(T)'s by 5.4% and the ZBL formula's by 9.7%. In its changes between pairs, of a mean 0.61 Å, r²SCAN is off by 21% (the mark was a third), with the right sign in 219 of the 222 over 0.1 Å.", "doubts": ["CCSD(T) puts the free V atom's configuration that is lowest in r²SCAN 0.3 eV over another. So the two methods' curves end in unlike atoms, and r²SCAN's last few eV are less sure, as are the formulas' errors against them.", "Some of these results are doubtful; see the notes after them."], "free_atoms_in_r²SCAN": {"Mg": {"spin": 0, "highest_filled_level_eV": -4.82}, "V": {"spin": 5, "highest_filled_level_eV": -2.8, "spin_in_other_methods": {"ωB97M-V": 3, "Hartree–Fock": 3, "CCSD(T)": 3}}}, "energies_eV": [{"distance_Å": 0.15, "r²SCAN": 9673.7, "LDA": 9659.7, "PBE0": 9672.4, "ωB97M-V": 9676.4, "Hartree–Fock": 9682.7, "MP2": 9674.9, "CCSD(T)": 9676.4, "ZBL": 9466.6, "Kr–C": 9696.4, "Molière": 9296.0}, {"distance_Å": 0.2, "r²SCAN": 5524.6, "LDA": 5512.9, "PBE0": 5523.2, "ωB97M-V": 5526.5, "Hartree–Fock": 5530.4, "MP2": 5524.0, "CCSD(T)": 5525.4, "ZBL": 5477.3, "Kr–C": 5671.7, "Molière": 5468.8}, {"distance_Å": 0.25, "r²SCAN": 3471.8, "LDA": 3461.1, "PBE0": 3470.3, "ωB97M-V": 3473.2, "Hartree–Fock": 3476.4, "MP2": 3470.8, "CCSD(T)": 3472.0, "ZBL": 3439.8, "Kr–C": 3616.1, "Molière": 3531.5}, {"distance_Å": 0.3, "r²SCAN": 2360.1, "LDA": 2350.5, "PBE0": 2358.7, "ωB97M-V": 2361.4, "Hartree–Fock": 2364.7, "MP2": 2359.3, "CCSD(T)": 2360.5, "ZBL": 2282.1, "Kr–C": 2437.8, "Molière": 2430.4}, {"distance_Å": 0.35, "r²SCAN": 1657.3, "LDA": 1648.6, "PBE0": 1656.1, "ωB97M-V": 1657.9, "Hartree–Fock": 1663.7, "MP2": 1656.5, "CCSD(T)": 1657.9, "ZBL": 1576.5, "Kr–C": 1709.1, "Molière": 1750.7}, {"distance_Å": 0.4, "r²SCAN": 1154.3, "LDA": 1147.2, "PBE0": 1153.3, "ωB97M-V": 1154.8, "Hartree–Fock": 1159.0, "MP2": 1153.1, "CCSD(T)": 1154.3, "ZBL": 1124.0, "Kr–C": 1233.9, "Molière": 1304.1}, {"distance_Å": 0.45, "r²SCAN": 821.7, "LDA": 815.6, "PBE0": 820.8, "ωB97M-V": 822.1, "Hartree–Fock": 825.7, "MP2": 820.3, "CCSD(T)": 821.3, "ZBL": 822.1, "Kr–C": 911.7, "Molière": 996.0}, {"distance_Å": 0.5, "r²SCAN": 600.3, "LDA": 595.0, "PBE0": 599.6, "ωB97M-V": 600.6, "Hartree–Fock": 603.9, "MP2": 599.0, "CCSD(T)": 600.0, "ZBL": 614.1, "Kr–C": 686.5, "Molière": 775.3}, {"distance_Å": 0.6, "r²SCAN": 346.6, "LDA": 342.1, "PBE0": 346.1, "ωB97M-V": 346.7, "Hartree–Fock": 349.9, "MP2": 345.6, "CCSD(T)": 346.4, "ZBL": 360.3, "Kr–C": 407.4, "Molière": 489.2}, {"distance_Å": 0.7, "r²SCAN": 219.9, "LDA": 215.8, "PBE0": 219.5, "ωB97M-V": 219.8, "Hartree–Fock": 223.7, "MP2": 219.3, "CCSD(T)": 219.8, "ZBL": 222.5, "Kr–C": 253.7, "Molière": 320.3}, {"distance_Å": 0.8, "r²SCAN": 148.3, "LDA": 144.5, "PBE0": 148.0, "ωB97M-V": 148.2, "Hartree–Fock": 153.1, "MP2": 148.4, "CCSD(T)": 148.6, "ZBL": 142.8, "Kr–C": 164.0, "Molière": 215.0}, {"distance_Å": 0.9, "r²SCAN": 99.64, "LDA": 96.79, "PBE0": 99.66, "ωB97M-V": 100.1, "Hartree–Fock": 102.5, "MP2": 99.77, "CCSD(T)": 100.3, "ZBL": 94.4, "Kr–C": 109.2, "Molière": 146.9}, {"distance_Å": 1.0, "r²SCAN": 64.93, "LDA": 62.91, "PBE0": 64.9, "ωB97M-V": 65.36, "Hartree–Fock": 67.2, "MP2": 64.91, "CCSD(T)": 65.33, "ZBL": 63.89, "Kr–C": 74.47, "Molière": 101.7}, {"distance_Å": 1.1, "r²SCAN": 42.1, "LDA": 40.44, "PBE0": 42.15, "ωB97M-V": 42.58, "Hartree–Fock": 44.16, "MP2": 42.08, "CCSD(T)": 42.45, "ZBL": 44.1, "Kr–C": 51.73, "Molière": 71.13}, {"distance_Å": 1.2, "r²SCAN": 27.72, "LDA": 26.33, "PBE0": 27.85, "ωB97M-V": 28.16, "Hartree–Fock": 29.66, "MP2": 27.8, "CCSD(T)": 28.07, "ZBL": 30.95, "Kr–C": 36.47, "Molière": 50.19}, {"distance_Å": 1.3, "r²SCAN": 18.67, "LDA": 17.42, "PBE0": 18.91, "ωB97M-V": 19.1, "Hartree–Fock": 20.64, "MP2": 18.96, "CCSD(T)": 19.12, "ZBL": 22.05, "Kr–C": 26.03, "Molière": 35.66}, {"distance_Å": 1.4, "r²SCAN": 12.79, "LDA": 11.7, "PBE0": 13.13, "ωB97M-V": 13.29, "Hartree–Fock": 14.96, "MP2": 13.01, "CCSD(T)": 13.44, "ZBL": 15.93, "Kr–C": 18.76, "Molière": 25.49}, {"distance_Å": 1.5, "r²SCAN": 8.844, "LDA": 7.952, "PBE0": 9.206, "ωB97M-V": 9.389, "Hartree–Fock": 11.2, "MP2": 9.081, "CCSD(T)": 9.524, "ZBL": 11.64, "Kr–C": 13.63, "Molière": 18.31}, {"distance_Å": 1.6, "r²SCAN": 6.179, "LDA": 5.41, "PBE0": 6.538, "ωB97M-V": 6.724, "Hartree–Fock": 8.35, "MP2": 6.473, "CCSD(T)": 6.884, "ZBL": 8.612, "Kr–C": 9.965, "Molière": 13.21}, {"distance_Å": 1.8, "r²SCAN": 3.011, "LDA": 2.359, "PBE0": 3.35, "ωB97M-V": 3.558, "Hartree–Fock": 4.8, "MP2": 3.452, "CCSD(T)": 3.743, "ZBL": 4.86, "Kr–C": 5.413, "Molière": 6.96}, {"distance_Å": 2.0, "r²SCAN": 1.385, "LDA": 0.764, "PBE0": 1.585, "ωB97M-V": 1.73, "Hartree–Fock": 2.862, "MP2": 1.575, "CCSD(T)": 1.77, "ZBL": 2.846, "Kr–C": 2.987, "Molière": 3.712}, {"distance_Å": 2.2, "r²SCAN": 0.37, "LDA": -0.067, "PBE0": 0.472, "ωB97M-V": 0.664, "Hartree–Fock": 1.751, "MP2": 0.511, "CCSD(T)": 0.701, "ZBL": 1.72, "Kr–C": 1.669, "Molière": 2.0}, {"distance_Å": 2.4, "r²SCAN": -0.224, "LDA": -0.558, "PBE0": -0.111, "ωB97M-V": 0.125, "Hartree–Fock": 1.103, "MP2": -0.015, "CCSD(T)": 0.163, "ZBL": 1.067, "Kr–C": 0.941, "Molière": 1.086}, {"distance_Å": 2.6, "r²SCAN": -0.498, "LDA": -0.762, "PBE0": -0.379, "ωB97M-V": -0.109, "Hartree–Fock": 0.735, "MP2": -0.242, "CCSD(T)": -0.061, "ZBL": 0.676, "Kr–C": 0.534, "Molière": 0.594}], "closest_approach": {"about": "The turning point of a head-on collision with that energy in the centre-of-mass frame, by interpolating each method's energies.", "values": [{"energy_eV": 1, "distance_Å": {"r²SCAN": 2.065, "LDA": 1.961, "PBE0": 2.091, "ωB97M-V": 2.122, "Hartree–Fock": 2.446, "MP2": 2.092, "CCSD(T)": 2.13, "ZBL": 2.428, "Kr–C": 2.379, "Molière": 2.427}, "formulas'_errors_in_%_of_r²SCAN's_distance": {"ZBL": 17.6, "Kr–C": 15.2, "Molière": 17.6}, "of_the_methods_but_Hartree–Fock": {"spread_in_%_of_r²SCAN's_distance": 8.2, "against_ZBL": "all stop the atoms closer together"}}, {"energy_eV": 3, "distance_Å": {"r²SCAN": 1.801, "LDA": 1.745, "PBE0": 1.832, "ωB97M-V": 1.85, "Hartree–Fock": 1.981, "MP2": 1.84, "CCSD(T)": 1.864, "ZBL": 1.98, "Kr–C": 1.999, "Molière": 2.069}, "formulas'_errors_in_%_of_r²SCAN's_distance": {"ZBL": 9.9, "Kr–C": 11.0, "Molière": 14.9}, "of_the_methods_but_Hartree–Fock": {"spread_in_%_of_r²SCAN's_distance": 6.6, "against_ZBL": "all stop the atoms closer together"}}, {"energy_eV": 10, "distance_Å": {"r²SCAN": 1.466, "LDA": 1.441, "PBE0": 1.476, "ωB97M-V": 1.482, "Hartree–Fock": 1.538, "MP2": 1.473, "CCSD(T)": 1.485, "ZBL": 1.55, "Kr–C": 1.599, "Molière": 1.686}, "formulas'_errors_in_%_of_r²SCAN's_distance": {"ZBL": 5.7, "Kr–C": 9.0, "Molière": 15.0}, "of_the_methods_but_Hartree–Fock": {"spread_in_%_of_r²SCAN's_distance": 3.1, "against_ZBL": "all stop the atoms closer together"}}, {"energy_eV": 30, "distance_Å": {"r²SCAN": 1.181, "LDA": 1.169, "PBE0": 1.182, "ωB97M-V": 1.184, "Hartree–Fock": 1.197, "MP2": 1.181, "CCSD(T)": 1.183, "ZBL": 1.209, "Kr–C": 1.258, "Molière": 1.351}, "formulas'_errors_in_%_of_r²SCAN's_distance": {"ZBL": 2.4, "Kr–C": 6.5, "Molière": 14.4}, "of_the_methods_but_Hartree–Fock": {"spread_in_%_of_r²SCAN's_distance": 1.3, "against_ZBL": "all stop the atoms closer together"}}, {"energy_eV": 100, "distance_Å": {"r²SCAN": 0.899, "LDA": 0.892, "PBE0": 0.899, "ωB97M-V": 0.9, "Hartree–Fock": 0.906, "MP2": 0.899, "CCSD(T)": 0.901, "ZBL": 0.886, "Kr–C": 0.923, "Molière": 1.005}, "formulas'_errors_in_%_of_r²SCAN's_distance": {"ZBL": -1.5, "Kr–C": 2.6, "Molière": 11.7}, "of_the_methods_but_Hartree–Fock": {"spread_in_%_of_r²SCAN's_distance": 1.0, "against_ZBL": "all stop the atoms farther apart"}}, {"energy_eV": 300, "distance_Å": {"r²SCAN": 0.63, "LDA": 0.627, "PBE0": 0.63, "ωB97M-V": 0.63, "Hartree–Fock": 0.632, "MP2": 0.629, "CCSD(T)": 0.63, "ZBL": 0.637, "Kr–C": 0.664, "Molière": 0.716}, "formulas'_errors_in_%_of_r²SCAN's_distance": {"ZBL": 1.1, "Kr–C": 5.3, "Molière": 13.7}, "of_the_methods_but_Hartree–Fock": {"spread_in_%_of_r²SCAN's_distance": 0.5, "against_ZBL": "all stop the atoms closer together"}}, {"energy_eV": 1000, "distance_Å": {"r²SCAN": 0.4207, "LDA": 0.4197, "PBE0": 0.4206, "ωB97M-V": 0.4208, "Hartree–Fock": 0.4213, "MP2": 0.4205, "CCSD(T)": 0.4207, "ZBL": 0.4183, "Kr–C": 0.4344, "Molière": 0.4492}, "formulas'_errors_in_%_of_r²SCAN's_distance": {"ZBL": -0.6, "Kr–C": 3.2, "Molière": 6.8}, "of_the_methods_but_Hartree–Fock": {"spread_in_%_of_r²SCAN's_distance": 0.2, "against_ZBL": "all stop the atoms farther apart"}}, {"energy_eV": 3000, "distance_Å": {"r²SCAN": 0.2681, "LDA": 0.2677, "PBE0": 0.268, "ωB97M-V": 0.2682, "Hartree–Fock": 0.2683, "MP2": 0.2681, "CCSD(T)": 0.2681, "ZBL": 0.266, "Kr–C": 0.273, "Molière": 0.2709}, "formulas'_errors_in_%_of_r²SCAN's_distance": {"ZBL": -0.8, "Kr–C": 1.8, "Molière": 1.1}, "of_the_methods_but_Hartree–Fock": {"spread_in_%_of_r²SCAN's_distance": 0.2, "against_ZBL": "all stop the atoms farther apart"}}]}, "momentum_transfer_cross_section": {"about": "The classical scattering integral of 1 − cos θ over the impact area, at that energy in the centre-of-mass frame, by our own quadrature. A calculated curve counts only where it's positive, so the pair's attraction is left out. The nuclear stopping is the energy that the moving atom loses to one at rest, integrated over the impact area, and so is that area times half its loss in a head-on collision. It's for the elements' mean masses, and leaves out electronic stopping.", "values": [{"energy_eV": 100, "area_Å²": {"r²SCAN": 3.03, "LDA": 2.99, "PBE0": 3.03, "ωB97M-V": 3.04, "MP2": 3.03, "CCSD(T)": 3.04, "ZBL": 3.01, "Kr–C": 3.27, "Molière": 3.85}, "formulas'_errors_in_%_of_r²SCAN's_area": {"ZBL": -0.8, "Kr–C": 7.8, "Molière": 27.1}, "nuclear_stopping": {"Mg on V": {"energy_in_the_laboratory_eV": 148, "eV_Å²": {"r²SCAN": 196.0, "ZBL": 194.0}}, "V on Mg": {"energy_in_the_laboratory_eV": 310, "eV_Å²": {"r²SCAN": 411.0, "ZBL": 407.0}}}}, {"energy_eV": 300, "area_Å²": {"r²SCAN": 1.64, "LDA": 1.62, "PBE0": 1.63, "ωB97M-V": 1.64, "MP2": 1.63, "CCSD(T)": 1.64, "ZBL": 1.62, "Kr–C": 1.76, "Molière": 2.08}, "formulas'_errors_in_%_of_r²SCAN's_area": {"ZBL": -1.1, "Kr–C": 7.5, "Molière": 27.1}, "nuclear_stopping": {"Mg on V": {"energy_in_the_laboratory_eV": 443, "eV_Å²": {"r²SCAN": 317.0, "ZBL": 314.0}}, "V on Mg": {"energy_in_the_laboratory_eV": 929, "eV_Å²": {"r²SCAN": 665.0, "ZBL": 658.0}}}}, {"energy_eV": 1000, "area_Å²": {"r²SCAN": 0.73, "LDA": 0.725, "PBE0": 0.729, "ωB97M-V": 0.73, "MP2": 0.729, "CCSD(T)": 0.729, "ZBL": 0.736, "Kr–C": 0.798, "Molière": 0.893}, "formulas'_errors_in_%_of_r²SCAN's_area": {"ZBL": 0.9, "Kr–C": 9.3, "Molière": 22.3}, "nuclear_stopping": {"Mg on V": {"energy_in_the_laboratory_eV": 1477, "eV_Å²": {"r²SCAN": 472.0, "ZBL": 476.0}}, "V on Mg": {"energy_in_the_laboratory_eV": 3096, "eV_Å²": {"r²SCAN": 988.0, "ZBL": 997.0}}}}, {"energy_eV": 3000, "area_Å²": {"r²SCAN": 0.327, "LDA": 0.326, "PBE0": 0.327, "ωB97M-V": 0.327, "MP2": 0.327, "CCSD(T)": 0.327, "ZBL": 0.319, "Kr–C": 0.34, "Molière": 0.35}, "formulas'_errors_in_%_of_r²SCAN's_area": {"ZBL": -2.6, "Kr–C": 4.0, "Molière": 7.0}, "nuclear_stopping": {"Mg on V": {"energy_in_the_laboratory_eV": 4431, "eV_Å²": {"r²SCAN": 635.0, "ZBL": 618.0}}, "V on Mg": {"energy_in_the_laboratory_eV": 9288, "eV_Å²": {"r²SCAN": 1330.0, "ZBL": 1300.0}}}}]}, "electronic_states": {"about": "In r²SCAN. The screening is the energy as a share of the bare nuclei's repulsion. The spin is the excess of electrons with one spin over those with the other, or 2S. Where S² is well over S(S + 1), the determinant mixes several spin states, and its spin needn't be the true ground state's. Other methods' spins are given where their lowest configuration's differs. A dipole is positive if the second atom's end is. The next configuration's energy is over the lowest's, and is given only where one that was run lies within 1 eV. It has to differ in its numbers of σ, π, δ or φ electrons, or of doubly filled orbitals.", "values": [{"distance_Å": 0.15, "screening": 0.365, "electrons": "17 σ, 14 π, 4 δ", "spin": 3, "S²": 3.75, "highest_filled_level_eV": -5.5, "dipole_D": -0.98, "starts_tried": 10}, {"distance_Å": 0.2, "screening": 0.278, "electrons": "17 σ, 14 π, 4 δ", "spin": 3, "S²": 3.75, "highest_filled_level_eV": -5.21, "dipole_D": -0.41, "starts_tried": 11}, {"distance_Å": 0.25, "screening": 0.218, "electrons": "17 σ, 14 π, 4 δ", "spin": 3, "S²": 3.75, "highest_filled_level_eV": -4.67, "dipole_D": -0.06, "starts_tried": 12}, {"distance_Å": 0.3, "screening": 0.178, "electrons": "17 σ, 14 π, 4 δ", "spin": 3, "S²": 3.75, "highest_filled_level_eV": -4.29, "dipole_D": -0.09, "starts_tried": 12}, {"distance_Å": 0.35, "screening": 0.146, "electrons": "18 σ, 13 π, 4 δ", "spin": 1, "S²": 0.76, "highest_filled_level_eV": -3.12, "dipole_D": 3.36, "starts_tried": 10}, {"distance_Å": 0.4, "screening": 0.116, "electrons": "18 σ, 13 π, 4 δ", "spin": 1, "S²": 0.76, "highest_filled_level_eV": -3.21, "dipole_D": 3.84, "starts_tried": 9}, {"distance_Å": 0.45, "screening": 0.093, "electrons": "18 σ, 13 π, 4 δ", "spin": 1, "S²": 0.76, "highest_filled_level_eV": -3.63, "dipole_D": 3.86, "starts_tried": 9}, {"distance_Å": 0.5, "screening": 0.0755, "electrons": "18 σ, 13 π, 4 δ", "spin": 1, "S²": 0.76, "highest_filled_level_eV": -3.96, "dipole_D": 3.81, "spin_in_other_methods": {"Hartree–Fock": 3}, "next_configuration_eV": 0.53, "starts_tried": 10}, {"distance_Å": 0.6, "screening": 0.0523, "electrons": "18 σ, 13 π, 4 δ", "spin": 1, "S²": 0.76, "highest_filled_level_eV": -4.27, "dipole_D": 3.39, "spin_in_other_methods": {"Hartree–Fock": 3}, "next_configuration_eV": 0.14, "starts_tried": 12}, {"distance_Å": 0.7, "screening": 0.0387, "electrons": "18 σ, 13 π, 4 δ", "spin": 1, "S²": 0.76, "highest_filled_level_eV": -4.24, "dipole_D": 2.56, "spin_in_other_methods": {"Hartree–Fock": 3}, "next_configuration_eV": 0.36, "starts_tried": 17}, {"distance_Å": 0.8, "screening": 0.0299, "electrons": "18 σ, 13 π, 4 δ", "spin": 1, "S²": 0.76, "highest_filled_level_eV": -3.94, "dipole_D": 1.3, "next_configuration_eV": 0.38, "starts_tried": 20}, {"distance_Å": 0.9, "screening": 0.0226, "electrons": "18 σ, 14 π, 3 δ", "spin": 3, "S²": 3.8, "highest_filled_level_eV": -3.03, "dipole_D": -0.43, "spin_in_other_methods": {"Hartree–Fock": 5}, "next_configuration_eV": 0.13, "starts_tried": 23}, {"distance_Å": 1.0, "screening": 0.0163, "electrons": "18 σ, 15 π, 2 δ", "spin": 5, "S²": 8.85, "highest_filled_level_eV": -3.05, "dipole_D": 1.17, "next_configuration_eV": 0.01, "starts_tried": 19}, {"distance_Å": 1.1, "screening": 0.0117, "electrons": "19 σ, 14 π, 2 δ", "spin": 5, "S²": 8.77, "highest_filled_level_eV": -3.12, "dipole_D": 2.74, "next_configuration_eV": 0.19, "starts_tried": 17}, {"distance_Å": 1.2, "screening": 0.00837, "electrons": "19 σ, 14 π, 2 δ", "spin": 5, "S²": 8.77, "highest_filled_level_eV": -3.05, "dipole_D": 3.75, "next_configuration_eV": 0.31, "starts_tried": 21}, {"distance_Å": 1.3, "screening": 0.00611, "electrons": "19 σ, 14 π, 2 δ", "spin": 5, "S²": 8.77, "highest_filled_level_eV": -3.06, "dipole_D": 3.88, "next_configuration_eV": 0.31, "starts_tried": 21}, {"distance_Å": 1.4, "screening": 0.0045, "electrons": "19 σ, 14 π, 2 δ", "spin": 5, "S²": 8.9, "highest_filled_level_eV": -3.1, "dipole_D": 0.65, "next_configuration_eV": 0.53, "starts_tried": 17}, {"distance_Å": 1.5, "screening": 0.00334, "electrons": "19 σ, 14 π, 2 δ", "spin": 5, "S²": 8.96, "highest_filled_level_eV": -3.37, "dipole_D": 1.06, "next_configuration_eV": 0.77, "starts_tried": 17}, {"distance_Å": 1.6, "screening": 0.00249, "electrons": "19 σ, 14 π, 2 δ", "spin": 5, "S²": 8.99, "highest_filled_level_eV": -3.18, "dipole_D": 1.51, "next_configuration_eV": 0.78, "starts_tried": 18}, {"distance_Å": 1.8, "screening": 0.00136, "electrons": "19 σ, 14 π, 2 δ", "spin": 5, "S²": 9.04, "highest_filled_level_eV": -2.87, "dipole_D": 1.99, "next_configuration_eV": 0.47, "starts_tried": 20}, {"distance_Å": 2.0, "screening": 0.000697, "electrons": "19 σ, 14 π, 2 δ", "spin": 5, "S²": 9.06, "highest_filled_level_eV": -2.69, "dipole_D": 1.99, "next_configuration_eV": 0.1, "starts_tried": 19}, {"distance_Å": 2.2, "screening": 0.000205, "electrons": "20 σ, 14 π, 1 δ", "spin": 5, "S²": 8.76, "highest_filled_level_eV": -3.62, "dipole_D": 0.72, "next_configuration_eV": 0.2, "starts_tried": 19}, {"distance_Å": 2.4, "screening": -0.000135, "electrons": "20 σ, 14 π, 1 δ", "spin": 5, "S²": 8.77, "highest_filled_level_eV": -3.65, "dipole_D": 0.8, "next_configuration_eV": 0.29, "starts_tried": 19}, {"distance_Å": 2.6, "screening": -0.000326, "electrons": "20 σ, 14 π, 1 δ", "spin": 5, "S²": 8.77, "highest_filled_level_eV": -3.57, "dipole_D": 0.84, "next_configuration_eV": 0.23, "starts_tried": 19}]}, "convergence_with_the_basis": [{"distance_Å": 0.25, "r²SCAN_eV": {"double_zeta": 3507.6, "triple_zeta": 3471.8, "quadruple_zeta": 3470.3}, "triple_over_quadruple_in_%": 0.0}, {"distance_Å": 0.6, "r²SCAN_eV": {"double_zeta": 351.9, "triple_zeta": 346.6, "quadruple_zeta": 346.3}, "triple_over_quadruple_in_%": 0.1}, {"distance_Å": 1.2, "r²SCAN_eV": {"double_zeta": 27.82, "triple_zeta": 27.72, "quadruple_zeta": 27.71}, "triple_over_quadruple_in_%": 0.0}, {"distance_Å": 1.8, "r²SCAN_eV": {"double_zeta": 3.02, "triple_zeta": 3.011, "quadruple_zeta": 3.009}, "triple_over_quadruple_in_%": 0.0}], "against_VASP": {"about": "How close VASP's PAW files can come. These are other runs than those above: r²SCAN without spin and with Fermi smearing of 0.3 eV, for the pair and its atoms, so that both codes treat spin and occupations alike. The values are free energies. VASP had its PBE-made files, a cubic box of 11 Å and the stated cutoff. Its error is against PySCF with all electrons, and includes those of its frozen cores, its overlapping spheres, its cutoff and its box, and that of PySCF's basis. The box's reached 3.5% in tests with Cs, at 3 eV. VASP's error is given as a percentage only where the all-electron repulsion is over 3 eV. A null is a run that didn't converge or finish, as VASP's may not where its spheres overlap far.", "values": [{"distance_Å": 0.7, "all_electrons_eV": 217.3, "VASP_eV": {"Mg and V at 400 eV": 44.83, "Mg_pv and V_pv at 500 eV": 315.3, "Mg_sv_GW and V_sv_GW at 900 eV": 297.3}, "error_in_%": {"Mg and V at 400 eV": -79.4, "Mg_pv and V_pv at 500 eV": 45.1, "Mg_sv_GW and V_sv_GW at 900 eV": 36.8}}, {"distance_Å": 0.8, "all_electrons_eV": 145.7, "VASP_eV": {"Mg and V at 400 eV": 31.9, "Mg_pv and V_pv at 500 eV": 192.9, "Mg_sv_GW and V_sv_GW at 900 eV": 174.4}, "error_in_%": {"Mg and V at 400 eV": -78.1, "Mg_pv and V_pv at 500 eV": 32.4, "Mg_sv_GW and V_sv_GW at 900 eV": 19.7}}, {"distance_Å": 0.9, "all_electrons_eV": 98.18, "VASP_eV": {"Mg and V at 400 eV": 23.73, "Mg_pv and V_pv at 500 eV": 115.1, "Mg_sv_GW and V_sv_GW at 900 eV": 105.7}, "error_in_%": {"Mg and V at 400 eV": -75.8, "Mg_pv and V_pv at 500 eV": 17.2, "Mg_sv_GW and V_sv_GW at 900 eV": 7.7}}, {"distance_Å": 1.0, "all_electrons_eV": 64.47, "VASP_eV": {"Mg and V at 400 eV": 18.33, "Mg_pv and V_pv at 500 eV": 68.74, "Mg_sv_GW and V_sv_GW at 900 eV": 66.19}, "error_in_%": {"Mg and V at 400 eV": -71.6, "Mg_pv and V_pv at 500 eV": 6.6, "Mg_sv_GW and V_sv_GW at 900 eV": 2.7}}, {"distance_Å": 1.1, "all_electrons_eV": 41.45, "VASP_eV": {"Mg and V at 400 eV": 14.55, "Mg_pv and V_pv at 500 eV": 41.8, "Mg_sv_GW and V_sv_GW at 900 eV": 41.94}, "error_in_%": {"Mg and V at 400 eV": -64.9, "Mg_pv and V_pv at 500 eV": 0.8, "Mg_sv_GW and V_sv_GW at 900 eV": 1.2}}, {"distance_Å": 1.2, "all_electrons_eV": 26.52, "VASP_eV": {"Mg and V at 400 eV": 11.69, "Mg_pv and V_pv at 500 eV": 26.35, "Mg_sv_GW and V_sv_GW at 900 eV": 26.73}, "error_in_%": {"Mg and V at 400 eV": -55.9, "Mg_pv and V_pv at 500 eV": -0.6, "Mg_sv_GW and V_sv_GW at 900 eV": 0.8}}, {"distance_Å": 1.3, "all_electrons_eV": 17.14, "VASP_eV": {"Mg and V at 400 eV": 9.36, "Mg_pv and V_pv at 500 eV": 17.27, "Mg_sv_GW and V_sv_GW at 900 eV": 17.26}, "error_in_%": {"Mg and V at 400 eV": -45.4, "Mg_pv and V_pv at 500 eV": 0.7, "Mg_sv_GW and V_sv_GW at 900 eV": 0.7}}, {"distance_Å": 1.4, "all_electrons_eV": 11.29, "VASP_eV": {"Mg and V at 400 eV": 7.365, "Mg_pv and V_pv at 500 eV": 11.58, "Mg_sv_GW and V_sv_GW at 900 eV": 11.37}, "error_in_%": {"Mg and V at 400 eV": -34.8, "Mg_pv and V_pv at 500 eV": 2.6, "Mg_sv_GW and V_sv_GW at 900 eV": 0.7}}, {"distance_Å": 1.5, "all_electrons_eV": 7.588, "VASP_eV": {"Mg and V at 400 eV": 5.658, "Mg_pv and V_pv at 500 eV": 7.847, "Mg_sv_GW and V_sv_GW at 900 eV": 7.635}, "error_in_%": {"Mg and V at 400 eV": -25.4, "Mg_pv and V_pv at 500 eV": 3.4, "Mg_sv_GW and V_sv_GW at 900 eV": 0.6}}, {"distance_Å": 1.6, "all_electrons_eV": 5.159, "VASP_eV": {"Mg and V at 400 eV": 4.222, "Mg_pv and V_pv at 500 eV": 5.323, "Mg_sv_GW and V_sv_GW at 900 eV": 5.186}, "error_in_%": {"Mg and V at 400 eV": -18.2, "Mg_pv and V_pv at 500 eV": 3.2, "Mg_sv_GW and V_sv_GW at 900 eV": 0.5}}, {"distance_Å": 1.8, "all_electrons_eV": 2.291, "VASP_eV": {"Mg and V at 400 eV": 2.066, "Mg_pv and V_pv at 500 eV": 2.358, "Mg_sv_GW and V_sv_GW at 900 eV": 2.302}}, {"distance_Å": 2.0, "all_electrons_eV": 0.76, "VASP_eV": {"Mg and V at 400 eV": 0.699, "Mg_pv and V_pv at 500 eV": 0.798, "Mg_sv_GW and V_sv_GW at 900 eV": 0.77}}]}, "notes_on_the_results": {"doubts": ["At 0.8, 1.3, 1.4 Å a coupled-cluster amplitude is over 0.25, so one determinant describes the pair poorly, and MP2 and CCSD(T) are less sure there."]}, "run_times": ["a free atom's levels in PySCF, in r²SCAN and then Hartree–Fock, to choose its frozen core, 2 runs (1 atoms): 2 to 5 s each on 16 vCPUs (AMD EPYC).", "all-electron runs of a free atom in PySCF: a search of its configurations in r²SCAN, and then LDA, PBE0, ωB97M-V, Hartree–Fock, MP2 and CCSD(T), 2 runs (1 atoms): 51 to 315 s each on 16 vCPUs (AMD EPYC).", "all-electron runs of the pair at each distance in PySCF: a search of its configurations in r²SCAN, and then LDA, PBE0, ωB97M-V, Hartree–Fock, MP2 and CCSD(T) (2 atoms): 6,600 s on 16 vCPUs (Intel Xeon).", "a search of the pair's configurations, in all-electron Hartree–Fock in PySCF (2 atoms): 853 s on 16 vCPUs (AMD EPYC).", "all-electron runs of a free atom in PySCF, from each high-spin filling of its s and d orbitals: r²SCAN, LDA, PBE0, ωB97M-V, Hartree–Fock, MP2 and CCSD(T) (1 atoms): 146 s on 16 vCPUs (AMD EPYC).", "all-electron r²SCAN single points without spin in PySCF, of the pair and its atoms (2 atoms): 87 s on 16 vCPUs (AMD EPYC)."]}